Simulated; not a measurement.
{"formula": "KS2AtO8", "space_group": "C2/m", "property": "relaxed structure and formation energy", "method": {"name": "r²SCAN", "program": "our DFT code", "known_error": "On oxides and halides in our tests, it missed measured formation enthalpies by 0.07 eV per atom and volumes by 1% on average."}, "notes": ["A learned potential took the relaxation's first steps, and DFT finished it. No distortion of lower symmetry was looked for, except any that an order of spins or orbitals brings, so the crystal may be unstable against one.", "The values with spin–orbit coupling rest on a further run, with no atom moved. All the others leave it out. In our tests on six compounds, our DFT code and VASP differed by 0.01 eV per atom on average in the coupling's effect on the formation energy.", "The hull is built from a list of measured and predicted phases of these elements, in the same method. Most of those were relaxed by a learned potential and then loosely by DFT, which in a few left the potential's cell as it was.", "A label such as O1 counts that element's sites, in the structure's order.", "Our list of phases has no other structure of this formula, so none was compared.", "Nearly all the compounds of At from which the hull is built are copies of like elements' compounds, so a missing competing phase is likelier than usual.", "Spin–orbit coupling, left out unless a result names it, is strong in At. In our r²SCAN tests it raised four astatides' formation energies by 0.2 eV per At atom, lowered KAtF₄'s by as much, and narrowed the astatides' gaps by up to 0.9 eV.", "Astatine has no stable isotope, so this crystal is radioactive.", "The gap in r²SCAN is typically 20 to 30% too narrow, by our tests."], "values": {"formation_energy_eV_per_atom": -1.346, "energy_above_hull_meV_per_atom": 0, "band_gap_eV": 2.97, "gap_is_direct": false, "least_direct_gap_eV": 2.99, "density_g_per_cm3": 3.68, "volume_Å3_per_atom": 16.61, "magnetic_order": "none", "formation_energy_with_spin_orbit_eV_per_atom": -1.367, "band_gap_with_spin_orbit_eV": 3.01, "least_direct_gap_with_spin_orbit_eV": 3.15, "dimensions_of_bonding": 3, "is_polar": false, "nearest_neighbours_Å": {"S–O": 1.44, "At–O": 2.22, "K–O": 2.69}, "neighbours": {"K": "10 O (2 at 2.69, 4 at 2.92 and 4 at 3.13 Å) [2 more O at 3.61 Å]", "S": "4 O (2 at 1.44 and 2 at 1.54 Å)", "At": "4 O at 2.22 Å", "O1": "1 S at 1.44 Å and 1 K at 2.69 Å", "O2": "1 S at 1.44 Å and 2 K at 3.13 Å", "O3": "1 S at 1.54 Å, 1 At at 2.22 Å (S–O–At 125°) and 1 K at 2.92 Å"}, "lowest_mixture_of_other_formulas": [{"formula": "K2S2O7", "space_group": "C2/c", "share_of_atoms": 0.458, "formation_energy_eV_per_atom": -1.808, "structure_is_from": "the Materials Project"}, {"formula": "S4At2O15", "space_group": "P1", "share_of_atoms": 0.292, "formation_energy_eV_per_atom": -1.031, "structure_is_by_analogy": true}, {"formula": "SAt2O6", "space_group": "C2/c", "share_of_atoms": 0.25, "formation_energy_eV_per_atom": -0.769, "structure_is_by_analogy": true}], "energy_above_that_mixture_meV_per_atom": -24}, "structure": {"cell": {"a": 10.558, "b": 5.284, "c": 8.453, "beta": 122.3}, "sites": [["K", "2a", 0, 0, 0], ["S", "4i", 0.4028, 0, 0.2159], ["At", "2c", 0, 0, 0.5], ["O", "4i", 0.2933, 0, 0.2682], ["O", "4i", 0.3502, 0, 0.0195], ["O", "8j", 0.0088, 0.2722, 0.3063]], "relaxed_in": "r²SCAN", "before_relaxation": {"source": "a guess, made by putting other elements into another crystal's structure, with its cell estimated from like compounds, by learned potentials and a fit to DFT's volumes", "space_group": "C2/m", "cell": {"a": 10.291, "b": 5.116, "c": 8.641, "beta": 123.2}, "sites": [["K", "2a", 0, 0, 0], ["S", "4i", 0.416, 0, 0.2212], ["At", "2c", 0, 0, 0.5], ["O", "4i", 0.3032, 0, 0.2707], ["O", "4i", 0.3605, 0, 0.0279], ["O", "8j", 0.0246, 0.264, 0.3106]]}}, "notes_on_the_results": {"notes": ["Through its 4 O, S shares corners with 2 At. Through its 4 O, At shares corners with 4 S. That count leaves out K.", "The formation energy is relative to bcc K, orthorhombic S₈, solid At₂ (a calculated form, as the solid has never been made) and O₂ molecules.", "The relaxed crystal is itself among the listed phases, one built by analogy with a form of KS₂IO₈.", "No moments survive from a start with parallel spins.", "The band gap is indirect, from a point near k = (0, 0.57, 0) to a point near k = (0, 0.48, 0). At their nearest, the two edges' k-points lie 0.11 Å⁻¹ apart. The least direct gap lies at a point near k = (0, 0.5, 0). Here k is in the reciprocal axes of the conventional cell."]}, "run_times": {"relaxation_and_ground_state": ["The learned potential PET-MAD, first guess at the structure, which DFT may not use (12 atoms): 12 s on 4 vCPUs (AMD EPYC).", "Our DFT code, r²SCAN single point, 3 runs (12 atoms): from 9 s (36 k-points) to 51 s (60 k-points, spin-polarised) on 4 vCPUs (Intel Xeon), summing to 85 s.", "Our DFT code, r²SCAN relaxation (12 atoms, 60 k-points, 25 steps): 2.5 min on 16 vCPUs (Intel Xeon).", "Our DFT code, r²SCAN single point with band energies (12 atoms, 60 k-points, bands at 107 k-points): 16 s on 16 vCPUs (Intel Xeon).", "Our DFT code, r²SCAN single point with band energies (12 atoms, 60 k-points, bands at 25 k-points): 33 s on 4 vCPUs (Intel Xeon).", "Our DFT code, r²SCAN+SOC single point with band energies (12 atoms, 36 k-points, bands at 14 k-points): 22 s on 16 vCPUs (Intel Xeon).", "Together these used 59 vCPU-minutes."]}}